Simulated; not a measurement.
{"formula": "Cu2ZnSiTe3S", "space_group": "Cm", "property": "surface energy and band edges", "of": {"face": "(0 1 0)", "termination": "Te, with Cu at 0.15 Å beneath it as cut"}, "method": {"name": "r²SCAN on a slab, with HSE06 for the band edges that are marked so", "program": "dft", "known_error": "In our tests on ten faces, ionisation energies were on average 0.4 eV off in HSE06 and 0.8 in r²SCAN, and up to 1.1 and 1.7 too low (MgO), and seven faces' affinities 0.3 and 0.4 eV off on average, and up to 0.9 and 1.2; the surface energy is untested."}, "notes": ["The cut parts a slightly buckled plane of atoms, and a face that ends in the whole plane can have very different values.", "The cut breaks 8.5 Cu–Te (2.56 to 2.58 Å) and 4.3 Zn–Te (2.64 Å) bonds per nm², for the two new faces together.", "The slab is bare and stoichiometric. A learned potential (PET-OMat) chose its cut and starting positions, from which r²SCAN relaxed it, with its middle held. A reconstruction may have been missed.", "The values leave out spin–orbit coupling.", "The remaining notes are on the crystal's structure and ground state.", "r²SCAN puts Cu's and Ag's filled d levels too high, so such a compound's gap is typically 0.6 to 1.1 eV too narrow, and can close."], "caution": "Some of these results are doubtful; see the notes after them.", "structure": {"cell": {"a": 8.15, "b": 8.236, "c": 7.008, "beta": 124.71}, "sites": [["Cu", "4b", 0, 0.2234, 0], ["Zn", "2a", 0.4683, 0, 0.4627], ["Si", "2a", 0.0046, 0, 0.4626], ["Te", "2a", 0.6222, 0, 0.2084], ["Te", "4b", 0.12, 0.2422, 0.7334], ["S", "2a", 0.1074, 0, 0.2331]], "relaxed_in": "r²SCAN", "starting_structure": "a calculated one from the Open Quantum Materials Database", "slab": {"atoms": 40, "thickness_A": 20.6, "surface_cell": {"a": 7.01, "b": 7.11, "gamma": 109.5}}}, "values": {"surface_energy_J_per_m2": 0.49, "ionisation_energy_eV": 4.99, "electron_affinity_eV": 4.43, "ionisation_energy_hse06_eV": 5.43, "electron_affinity_hse06_eV": 4.32, "gap_at_face_eV": 0.56, "tensile_surface_stress_averaged_over_directions_N_per_m": 0.3, "outer_atoms_move_out_from_slab_middle_A": {"Te": 0.18}}, "ground_state": {"method": "r²SCAN", "program": "dft", "energy_above_hull_meV_per_atom": 48, "magnetic_order": "none"}, "notes_on_the_results": {"notes": ["Relaxing moves Cu atoms by up to 1.1 Å, so the values are of a face that has rearranged, and may no longer end as it was cut.", "Another cut of this face, which the learned potential puts about as low or lower, wasn't calculated to the end or failed a check."]}, "run_times": {"this_property": ["The learned potential PET-OMat, first guess at the structure, which DFT may not use (8 atoms): 12 s on 4 vCPUs (AMD EPYC).", "The learned potential PET-OMat, screening and relaxations of candidate slabs, 4 runs (at most 128 atoms): from 52 s (1 face) to 4.0 min (13 faces) on 16 vCPUs, summing to 7.5 min.", "r²SCAN single point, 23 runs: from 19 s (24 atoms, 20 k-points, cell with vacuum) to 5.7 min (64 atoms, 40 k-points, cell with vacuum) on 16 vCPUs (AMD EPYC), summing to 30 min.", "r²SCAN single point, 4 runs: from 23 s (8 atoms, 140 k-points) to 63 s (24 atoms, 16 k-points, cell with vacuum) on 4 vCPUs (AMD EPYC), summing to 2.8 min.", "r²SCAN single point, 2 runs (8 atoms): 12 s (150 k-points) and 18 s (144 k-points) on 4 vCPUs (Intel Xeon 6975P-C).", "r²SCAN single point (16 atoms, 84 k-points): 23 s on 16 vCPUs (AMD EPYC).", "r²SCAN relaxation in a fixed cell, 8 runs (cell with vacuum): from 41 s (24 atoms, 16 k-points, 6 steps) to 4.6 min (64 atoms, 12 k-points, 11 steps) on 16 vCPUs (AMD EPYC), summing to 17 min.", "r²SCAN single point with band energies, 4 runs (cell with vacuum): from 64 s (32 atoms, 20 k-points, bands at 29 k-points) to 3.0 min (64 atoms, 12 k-points, bands at 17 k-points) on 16 vCPUs (AMD EPYC), summing to 8.0 min.", "r²SCAN single point with band energies, 2 runs (8 atoms, bands at 1 k-point): 11 s (75 k-points) and 13 s (100 k-points) on 4 vCPUs (AMD EPYC).", "HSE06 single point with band energies (8 atoms, 75 k-points, bands at 3 k-points): 36 s on 16 vCPUs (AMD EPYC).", "HSE06 single point, 4 runs (cell with vacuum): from 70 s (24 atoms, 9 k-points) to 4.3 min (48 atoms, 6 k-points) on 16 vCPUs (AMD EPYC), summing to 10 min.", "Together these used 20 vCPU-hours.", "These runs were for 6 cuts of its faces together."]}}